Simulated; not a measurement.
{"material": "amorphous Sb₂₂Te₆₅Se₁₃", "family": "selector and phase-change alloys", "design": {"base": "Te", "second": "Se", "second_percent": 13, "third": "Sb", "third_percent": 22, "fourth": null, "fourth_percent": 0}, "nominal_atomic_percent": {"Sb": 22.0, "Se": 13.0, "Te": 65.0}, "method": "One cell of this glass. A learned potential (a NEP) made a melt of about 100 atoms at 1400 K. The DFT code then cooled it on r²SCAN+rVV10's own forces, from 1200 to 300 K at 14 K/ps under 0.3 GPa, at Γ, with large-core PAW datasets, a cutoff of 300 eV, a smearing of 0.15 eV, steps of 10 fs and a loose convergence of the electrons. It then relaxed the atoms and the volume at 0 K, with its usual datasets. One cell's values scatter about the glass's. The load was chosen to bring six trial glasses near their measured densities when a learned potential cooled them. So fast a quench leaves more disorder than a real glass has, and the composition may really crystallise or unmix. The DFT code calculated the cells in r²SCAN+rVV10 at Γ, without spin. A cell counts as relaxed if no force is over 0.15 eV/Å. A learned potential proposes how the ions follow a strain or a field, and directions in which it slides are pinned. That can leave one cell's modulus a fifth too high. The moduli are Voigt's averages, an upper bound. Neighbours are counted within 0.4 Å of the sum of their covalent radii but not across four-membered rings, and their means are over the atoms. The mean bond length averages each kind of bond's median. The formation energy is from the elements' crystals, in the same build and at the same cutoff but on their own k-meshes, with no correction. The electrons' responses are plain r²SCAN's. ε∞ and the Born charges are by perturbation theory, on a shifted 2×2×2 mesh. The spectrum is the DFT code's, of independent electrons on a 2×2×2 mesh, with the empty bands raised by HSE06's shift. Tauc's line is fitted where α is 100,000 to 400,000 per cm. The index is at 1550 nm, from that spectrum alone. The index leaves out the defects' absorption, below the Tauc gap or under 0.25 eV in r²SCAN. From that cut up to the foot of the range of Tauc's fit, or to 0.2 eV above the cut if that is higher, ε₂ is capped by a curve of Tauc's form, (1 − cut/E)², which is scaled to meet the spectrum there, so that ε₂ falls to zero with no step. That shape is a choice. The cut, and the share of ε₂ that the cap keeps, are the whole glass's. A nearly gapless cell's index can be a fifth from the others'. In plain r²SCAN this cell's gap is 0.77 eV at Γ, but 0.62 eV on the spectrum's mesh, so a gap at Γ overstates its band gap.", "check_against_measurements": "None of these values has been checked against measurements.", "atoms_in_the_cell": {"Sb": 22, "Se": 13, "Te": 65}, "density_g_per_cm3": 5.587, "youngs_modulus_gpa": null, "mean_coordination": 2.44, "mean_bond_length_angstrom": 2.805, "formation_energy_ev_per_atom": 0.015, "static_dielectric_constant": 32.798, "refractive_index": 4.179, "tauc_gap_ev": 0.821, "bulk_modulus_gpa": null, "shear_modulus_gpa": null, "electronic_dielectric_constant": 15.8, "hse06_gap_between_levels_at_gamma_ev": 1.068, "failures": [], "structure_relaxed_by_dft": {"cubic_cell_side_angstrom": 15.278, "positions_angstrom": {"Sb": [[8.391, 4.471, 13.726], [11.236, 8.477, 0.316], [15.093, 12.146, 3.768], [3.382, 7.271, 12.611], [1.88, 0.244, 2.722], [2.243, 4.175, 4.898], [7.025, 14.657, 3.941], [2.296, 0.079, 11.272], [12.758, 3.681, 14.305], [6.703, 9.226, 1.76], [13.675, 2.004, 2.317], [5.834, 14.719, 10.317], [3.212, 11.568, 1.096], [4.165, 1.25, 7.259], [10.222, 9.781, 10.006], [8.373, 12.187, 13.699], [0.122, 9.178, 1.257], [6.167, 3.296, 4.494], [11.808, 11.583, 6.519], [10.425, 8.213, 4.221], [10.485, 5.795, 10.752], [10.436, 0.529, 15.174]], "Se": [[0.812, 5.671, 7.573], [14.64, 14.826, 2.526], [2.189, 13.001, 3.985], [4.181, 13.649, 11.94], [12.868, 1.016, 14.458], [5.596, 11.95, 1.951], [13.074, 10.274, 0.893], [12.436, 9.994, 4.556], [4.836, 0.85, 4.623], [4.11, 4.247, 6.65], [12.453, 7.417, 11.251], [11.855, 6.935, 2.36], [4.15, 1.57, 10.203]], "Te": [[11.278, 13.31, 0.873], [1.234, 1.439, 5.465], [14.078, 7.161, 7.221], [12.755, 10.459, 8.965], [10.096, 13.646, 3.502], [13.638, 0.23, 10.243], [6.739, 9.549, 14.215], [0.898, 2.773, 1.356], [14.906, 9.385, 13.23], [10.808, 10.761, 13.037], [8.958, 7.052, 12.808], [5.047, 10.699, 4.729], [3.455, 4.759, 11.137], [12.278, 0.221, 7.844], [8.427, 0.065, 6.353], [4.17, 4.149, 2.723], [12.404, 13.007, 13.175], [6.902, 1.824, 7.843], [5.896, 5.009, 14.927], [4.781, 8.744, 10.543], [3.989, 10.573, 13.726], [1.256, 11.732, 12.678], [0.877, 7.726, 11.408], [0.315, 2.049, 9.488], [4.967, 1.436, 1.016], [1.91, 5.981, 15.206], [4.309, 2.829, 13.899], [7.806, 2.191, 2.317], [15.175, 4.465, 10.816], [8.312, 5.714, 3.726], [1.676, 13.939, 8.894], [10.083, 2.999, 3.928], [6.741, 7.747, 5.558], [9.766, 14.72, 12.619], [4.256, 13.62, 7.798], [14.323, 12.846, 6.39], [7.161, 11.807, 11.099], [0.252, 9.061, 4.216], [7.161, 0.778, 12.971], [3.371, 8.014, 1.311], [8.146, 6.619, 1.115], [14.762, 6.403, 1.317], [5.939, 5.432, 10.093], [10.526, 2.359, 8.217], [0.065, 13.137, 14.853], [2.626, 14.171, 0.022], [11.535, 0.558, 4.408], [13.096, 6.935, 13.784], [8.239, 6.374, 7.442], [9.239, 12.376, 9.41], [9.252, 10.264, 2.468], [2.803, 7.745, 4.035], [12.302, 5.628, 5.565], [5.282, 9.466, 7.276], [12.261, 4.48, 8.15], [6.855, 12.555, 5.885], [14.19, 2.93, 5.011], [0.231, 3.561, 13.433], [3.037, 10.818, 9.994], [6.386, 14.41, 15.088], [2.886, 7.544, 7.333], [11.469, 3.338, 11.87], [7.704, 3.578, 11.072], [10.362, 8.151, 7.623], [1.41, 9.805, 7.835]]}}, "notes_on_the_results": {"why_null": "Values of youngs_modulus_gpa, bulk_modulus_gpa and shear_modulus_gpa that aren't known to be sound are left out."}, "run_times": ["melt and quench on a learned NEP in LAMMPS, and an anneal on PET-MAD-S 1.6, of which only 4 hot melts are used here, 6 runs (100 atoms): 1,063 to 1,409 s each on 4 vCPUs (AMD EPYC).", "r²SCAN+rVV10 dynamics in the DFT code, for one of a quench's four stages, 16 runs (100 atoms): 183 to 272 s each on one H100.", "r²SCAN+rVV10 relaxation, 4 runs (100 atoms): 225 to 1,189 s each on 8 vCPUs (AMD EPYC, Intel Xeon).", "r²SCAN optical spectrum and HSE06 levels in the DFT code, 4 runs (100 atoms): 143 to 305 s each on 16 vCPUs (AMD EPYC, Intel Xeon).", "r²SCAN+rVV10 elastic constants in the DFT code, with the ions' moves proposed by the learned potential PET-MAD-S 1.6, 4 runs (100 atoms): 372 to 537 s each on 16 vCPUs (Intel Xeon).", "r²SCAN response to a field in the DFT code, 4 runs (100 atoms): 27 to 46 s each on one H100.", "r²SCAN+rVV10 force constants in the DFT code, along moves proposed by the learned potential PET-MAD-S 1.6, 4 runs (100 atoms): 126 to 263 s each on 16 vCPUs (AMD EPYC, Intel Xeon)."]}